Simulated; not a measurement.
{"material": "amorphous W₃₅Ni₂₅P₂₅B₁₅", "nominal_atomic_percent": {"B": 15.0, "Ni": 25.0, "P": 25.0, "W": 35.0}, "how_its_cells_were_made": "The learned potential PET-MAD-S 1.6 cooled 6 melts of about 100 atoms (starting temperature 4100 to 4400 K) at 110 to 120 K/ps, with its pressure corrected to DFT's, to 45% of their starting temperature, and then to 300 K in a few ps. VASP, in r²SCAN at one k-point, without spin, then relaxed each glass's atoms and volume at 0 K. So fast a quench leaves more disorder than a real glass has, and the composition may really crystallise or unmix.", "cell": "Number 5 of 6. One cell's values scatter about the glass's.", "atoms_in_the_cell": {"B": 15, "Ni": 25, "P": 25, "W": 35}, "structure": {"method": "A learned potential's quench, relaxed in r²SCAN by VASP.", "cubic_cell_side_angstrom": 10.814, "positions_angstrom": {"B": [[4.52, 1.79, 8.43], [5.97, 6.58, 2.38], [5.69, 0.4, 8.11], [3.46, 0.95, 9.78], [7.02, 8.4, 9.01], [4.85, 7.74, 1.11], [9.24, 7.33, 0.47], [1.65, 6.56, 6.56], [7.15, 5.43, 1.71], [7.67, 7.05, 1.57], [2.92, 4.08, 8.6], [2.41, 10.64, 2.86], [5.06, 9.52, 1.47], [5.61, 6.88, 4.06], [1.45, 3.56, 9.5]], "Ni": [[0.49, 7.02, 8.1], [4.83, 10.06, 10.12], [9.83, 10.28, 7.72], [6.63, 8.48, 2.99], [1.15, 1.35, 2.25], [1.95, 0.19, 4.85], [9.04, 8.26, 2.24], [3.71, 10.7, 8.05], [6.43, 3.01, 5.25], [10.6, 6.98, 3.44], [2.2, 10.01, 9.95], [9.62, 2.81, 2.73], [9.37, 9.83, 0.4], [10.29, 10.52, 5.28], [9.84, 1.21, 10.07], [9.27, 3.54, 8.76], [5.9, 5.5, 5.6], [8.34, 10.16, 3.74], [1.1, 3.54, 0.78], [4.37, 10.14, 3.51], [1.41, 10.29, 7.16], [3.08, 8.91, 1.81], [7.61, 0.02, 6.34], [1.55, 1.54, 10.35], [1.15, 5.82, 1.95]], "P": [[4.56, 2.91, 6.75], [9.94, 0.81, 3.37], [3.44, 1.38, 3.84], [0.54, 10.71, 0.54], [0.55, 1.32, 6.38], [9.46, 8.44, 4.59], [8.06, 3.88, 3.81], [7.24, 3.62, 9.62], [8.14, 8.91, 7.14], [1.89, 7.64, 3.23], [9.81, 3.25, 0.18], [2.78, 5.18, 0.84], [5.22, 2.62, 1.64], [3.27, 9.68, 6.07], [3.1, 8.12, 10.52], [7.92, 0.63, 0.46], [6.96, 1.01, 4.44], [0.65, 3.8, 2.96], [0.62, 9.06, 8.75], [9.06, 1.47, 7.96], [5.59, 8.92, 4.83], [4.98, 6.69, 7.26], [9.39, 5.74, 8.26], [10.57, 3.92, 5.61], [3.83, 4.58, 4.47]], "W": [[7.57, 10.54, 9.06], [7.89, 6.33, 3.94], [0.84, 4.55, 7.6], [5.26, 4.6, 8.71], [3.69, 7.4, 5.27], [7.65, 5.99, 10.28], [2.34, 2.14, 7.81], [3.36, 5.02, 6.74], [1.08, 8.39, 5.39], [5.82, 1.69, 10.26], [7.35, 6.72, 7.55], [3.71, 0.72, 1.29], [5.18, 5.22, 0.56], [2.45, 5.98, 9.5], [9.28, 8.14, 9.27], [9.43, 5.4, 1.78], [4.92, 0.69, 5.78], [7.55, 3.26, 1.18], [3.55, 3.14, 10.43], [5.81, 4.41, 3.17], [6.84, 2.26, 7.66], [5.62, 9.11, 7.24], [0.44, 9.66, 2.89], [10.08, 6.41, 5.87], [6.91, 8.85, 0.38], [3.77, 6.3, 2.72], [6.32, 0.4, 2.12], [1.44, 5.37, 4.63], [0.57, 8.14, 0.52], [9.02, 2.08, 5.49], [2.87, 8.07, 7.95], [10.7, 5.46, 10.25], [5.21, 7.3, 9.65], [8.25, 4.58, 6.27], [3.02, 3.39, 2.58]]}}, "density": {"method": "The volume that VASP's r²SCAN gave after the learned potential's quench.", "known_error": "Against 31 measured amorphous metals it was 3% high on average, and its root-mean-square error in a change was 9%.", "g_per_cm3": 11.6}, "resistivity": {"method": "Calculated by the Kubo–Greenwood formula, in r²SCAN without spin, by our plane-wave PAW DFT code, at 500 eV on a shifted 3×3×3 mesh. The formula's delta function is broadened to a half-width of 0.1 eV at 1/e of its height. The conductivity is averaged over the axes. The structure is VASP's relaxed one, with no thermal motion, so the temperature enters only by the Fermi function. Spin–orbit coupling, localisation beyond the cell, and a real sample's impurities, voids and surfaces are left out.", "known_error": "It narrowly missed our bar on 93 measured amorphous metals with under 40% of Mn, Fe and Co. It was about 10% low on average, and the root-mean-square error of the logarithm was 26% (32% among films), against 53% for one constant. By a split made afterwards, the 71 that are based on transition metals give 21% against 28%, with 83% of clearly different pairs in the right order, where our bar is 85%. All ten that measure over 300 µΩ cm came out at 0.4 to 0.7 of that. Only one of the 93 held nitrogen, and none was a boride or phosphide of an early transition metal.", "cautions": ["Some of these results are doubtful; see the notes after them."], "at_300_k_microohm_cm": 225.0, "at_other_broadenings_microohm_cm": {"0.05 eV": 277.0, "0.2 eV": 202.0, "0.4 eV": 186.0}, "notes_on_the_results": {"cautions": ["In this cell, the program found no broadening at which the conductivity is level at 300 K.", "Halving or doubling the broadening changes it by over a fifth, so it isn't converged.", "The ten checked alloys that were calculated at over 200 µΩ cm came out at 0.5 to 1.4 of their measured values, and mostly too low."]}}, "density_of_states": {"method": "Our sums over the same levels, in r²SCAN without spin, by our plane-wave PAW DFT code, each broadened by exp(−x²/s²) with s = 0.15 eV, and counting both spins.", "known_error": "It wasn't checked against measurements. A measured Sommerfeld coefficient is larger than the bare one, by the electrons' coupling to vibrations and spins.", "at_the_fermi_level_per_ev_and_atom": 0.42}, "run_times": ["r²SCAN ground state and Kubo–Greenwood sums in our DFT code (100 atoms): 160 s on 16 vCPUs (AMD EPYC)."]}